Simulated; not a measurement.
{"formula": "HgAl2Se4", "space_group": "I-4", "property": "point defect", "of": {"defect": "Se vacancy"}, "method": {"name": "DD-RSH-CAM supercell at one k-point, with the atoms held where r²SCAN left them after a search in PBEsol, and corrected for its size", "program": "VASP 6.6.1, with our DFT code for the band gap and the permittivities, and pydefect 0.10.1 for the correction", "known_error": "Seven anion vacancies' levels were 0.2 eV from measured ones on average."}, "notes": ["Charges from +2 to −2 were calculated, in a supercell of 56 atoms whose images lie 11.6 Å apart. There, at one mean-value k-point, away from Γ, VASP relaxed 15 defect structures with PBEsol, and then, with r²SCAN, the best at each charge that the defect held. A relaxation stops, often at its first step in the second functional, once it is predicted to gain under 4 meV more in the first or 8 meV in the second, and that gain is counted. One that runs out of steps may have up to 50 meV left. The size correction (after Kumagai and Oba) uses a static permittivity of 10.0 to 11.5 by axis.", "VASP then ran DD-RSH-CAM on six of the defect's structures and on the perfect cell, with the atoms held. Those are the states that were stable in r²SCAN or might become so, and the hybrid hasn't tested any other charge. The valence-band top is the perfect cell's highest level, moved by r²SCAN's step from its k-point to the true top, and the gap of 2.9 eV is DD-RSH-CAM's by our DFT code. These values leave out spin–orbit coupling, which narrows the ground state's gap by 0.12 eV. DD-RSH-CAM's share of exact exchange falls from 100% at short range to 16% at long range, which is the inverse of the crystal's electronic permittivity, and is half way between at 0.4 Å.", "Only the nearest neighbours are listed, so longer bonds may be left out.", "The remaining notes are on the crystal's structure and ground state.", "The gap in r²SCAN is typically 20 to 30% too narrow, by our tests.", "With spin–orbit coupling a gap in r²SCAN is usually too narrow, so it needn't be nearer the real one than the gap without."], "caution": "The crystal's structure or ground state is in some doubt; see the notes after the results.", "structure": {"cell": {"a": 5.811, "c": 10.819}, "sites": [["Hg", "2a", 0, 0, 0], ["Al", "2b", 0, 0, 0.5], ["Al", "2c", 0, 0.5, 0.25], ["Se", "8g", 0.2279, 0.2307, 0.6377]], "relaxed_in": "r²SCAN", "starting_structure": "a measured one from the Crystallography Open Database"}, "values": {"host_band_gap_eV": 2.9, "stable_charges": [2, 0, -1], "transition_levels": [{"charges": "+2/0", "above_valence_band_eV": 1.53, "below_conduction_band_eV": 1.37}, {"charges": "0/-1", "above_valence_band_eV": 2.5, "below_conduction_band_eV": 0.4}]}, "ground_state": {"method": "r²SCAN", "program": "our DFT code", "energy_above_hull_meV_per_atom": 0, "magnetic_order": "none"}, "notes_on_the_results": {"notes": ["As the Fermi level rises through the gap, the defect's charge goes from +2 to 0, then −1. (+2/0) lies 1.53 eV above the valence-band top and 1.37 eV below the conduction-band bottom. It takes more than one electron at once (negative U), and there the charge +1 lies 0.66 eV higher. (0/−1) lies 2.50 eV above the valence-band top and 0.40 eV below the conduction-band bottom.", "Counting from the valence-band top, the study from r²SCAN's energies, in HSE06's gap of 2.4 eV, has (+2/0) at 1.05 eV; (0/−1) at 2.15 eV. That puts (+2/0) 1.36 eV and (0/−1) 0.26 eV below HSE06's conduction-band bottom.", "At a charge of +2, its 2 nearest Al (at first 2.40 Å away) move about 0.75 Å outwards, and its nearest Hg (at first 2.68 Å away) moves about 0.6 Å outwards. At a charge of 0, one Hg atom nearby moves 1.6 Å towards the site, and then has 2 Al at 2.75 to 3.10 Å and 2 Se at 2.91 to 3.25 Å. At a charge of −1, with one unpaired electron and 67% of the atoms' spin on one Hg, two Al and one Se, one Hg atom nearby moves 1.9 Å towards the site, and then has 2 Al at 2.67 Å and 1 Se at 3.09 Å.", "The remaining notes are on the crystal's structure and ground state.", "Learned potentials relaxed some other structures of this formula and put them higher, and DFT didn't calculate them, so one may still be lower."]}, "run_times": {"this_property": ["Our DFT code, r²SCAN DFPT permittivity and Born charges with their ground state (7 atoms, 75 k-points, 7×7×7 k-mesh for the density and further k-points of its own for the field's response): 35 s on 16 vCPUs (AMD EPYC).", "Our DFT code, RPA@r²SCAN dielectric matrix at one q-point with its ground state (7 atoms, 4 k-points, 762 empty bands, 150 eV screening cutoff): 10 s on 16 vCPUs (Intel Xeon).", "Our DFT code, DD-RSH-CAM single point (7 atoms, 4×4×4 k-mesh): 27 s on 16 vCPUs (Intel Xeon).", "Our DFT code, DD-RSH-CAM's screened stand-in single point with band energies (7 atoms, 4×4×4 k-mesh, bands at 1 k-point): 48 s on 16 vCPUs (Intel Xeon).", "Our DFT code, r²SCAN single point (7 atoms, 4×4×4 k-mesh): 8 s on 4 vCPUs (Intel Xeon).", "Our DFT code, HSE06 single point with band energies (7 atoms, 4×4×4 k-mesh, bands at 1 k-point): 36 s on 16 vCPUs (Intel Xeon).", "Our DFT code, r²SCAN single point with band energies (7 atoms, 5×5×5 k-mesh, bands at 4 k-points): 9 s on 4 vCPUs (Intel Xeon).", "Our DFT code, r²SCAN DFPT Γ-point phonons, permittivity and Born charges with their ground state (7 atoms, 75 k-points, 7×7×7 k-mesh for the density and further k-points of its own for the field's response): 49 s on 16 vCPUs (AMD EPYC).", "pydefect, finite-size charge corrections, 24 runs: 2 to 3 s each on 4 vCPUs, summing to 53 s.", "Its runs, timed or not, include those on the perfect crystal, and the semilocal search for the defect's structures."]}}